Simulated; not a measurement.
{"formula": "Ti3N2S", "space_group": "P6_3/mmc", "property": "Bader charges", "method": {"name": "r²SCAN, with Bader's analysis of the density", "program": "our DFT code", "known_error": "In our tests on over 100 crystals, our DFT code's and VASP's mean charges of an element differed by 0.01 e in the median, and by about 0.3 e at most, in perchlorates, where our DFT code's match a calculation with all the electrons."}, "notes": ["Sites are numbered by element in the order of the structure's list, and are given only where an element's atoms differ by 0.05 e or more.", "A Bader charge is not an oxidation state: in a salt it's usually smaller, and in an alloy it also counts how the atoms share the space.", "Our own script averages the atoms' charges, and gives any maximum of the density on a bond between two like atoms of a non-metal or metalloid to those atoms.", "Electrons between the atoms, as in an electride, count as an atom's unless the density has a maximum there."], "structure": {"cell": {"a": 3.08, "c": 16.216}, "sites": [["Ti", "2a", 0, 0, 0], ["Ti", "4f", "1/3", "2/3", 0.1452], ["N", "4f", "1/3", "2/3", 0.5738], ["S", "2b", 0, 0, 0.25]], "relaxed_in": "r²SCAN", "starting_structure": "a calculated one from the Open Quantum Materials Database"}, "values": {"mean_charges_e": {"Ti": 1.7, "N": -1.86, "S": -1.37}, "charges_of_unlike_sites_e": {"Ti1": 1.83, "Ti2": 1.64}, "mean_basin_volumes_Å3": {"Ti": 8.4, "N": 11.8, "S": 18.0}}, "ground_state": {"method": "r²SCAN", "program": "our DFT code", "energy_above_hull_meV_per_atom": 77, "magnetic_order": "none"}, "run_times": {"this_property": ["Our DFT code, r²SCAN single point with Bader charges (12 atoms, 768 k-points): 19 s on 4 vCPUs (AMD EPYC)."]}}